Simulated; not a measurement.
{"conductor": "CuAl2 (θ phase)", "boundary": "Σ5 (310)[001] symmetric tilt boundary", "disorientation_deg": 36.9, "guest": "Co in place of Al", "series": ["The resistance that guests add to the Σ5 (310)[001] symmetric tilt boundary of CuAl2 (θ phase)", "The resistance that Co adds to conductors' grain boundaries"], "method": "Landauer transmission at zero bias between two semi-infinite perfect crystals, from plane-wave PAW DFT in our DFT code, in r²SCAN, PBEsol and LAK (the meta-GGA of Lebeda, Aschebrock and Kümmel), all on one structure. The junction's potential comes from a slab of 162 atoms, with about 15 Å or more of each crystal, k-points that span 38 Å or more, a Gaussian smearing of 0.1 eV and no search for lower electronic states. Each crystal's potential comes from a bulk run of its own. The plane waves fade out smoothly around 510 eV in r²SCAN, 390 eV in PBEsol and 570 eV in LAK. The conductance per area, G, is averaged over the electrons' energies at 300 K, with the atoms at rest, and is summed over 1,147 inequivalent k-points in r²SCAN, which the program refined. With G₁ and G₂ the perfect crystals' ballistic conductances, the specific resistance is 1/G − (1/G₁ + 1/G₂)/2, a formula that takes the arriving electrons' directions to be randomised. 1 fΩ m² is 10⁻¹⁵ Ω m². Those sizes and methods are of the cell with 2.2 guests per nm². The clean boundary has the same cutoffs, in its own repeat.", "structure_found_by": "The clean boundary is flat, ordered and at 0 K. 829 trials on interatomic potentials, ranked by the learned potential PET-MAD, proposed its forms, at the crystal's own composition. r²SCAN relaxed the best in a periodic bicrystal, whose boundaries are about 13 Å apart, and this is the lowest that ended soundly, or the simplest that ties with it. It was then set between two perfect crystals at r²SCAN's lattice, which were held at the offset of that bicrystal's grains, and r²SCAN relaxed the 21 Å between them again, in a slab with about 7 Å or more of each. At 1.1 guests per nm², a learned potential proposed the guest's sites, r²SCAN relaxed 8 of them, and the lowest sound one was taken. Each denser cell starts from that site in a smaller repeat, with no new search, so it needn't be the lowest form at its coverage, and whether it would form wasn't calculated. Every cell was relaxed as a bicrystal with guests at one of its two boundaries, whose grains could part and slide, and then between perfect crystals as the clean one was. The guests are an ordered array, and not a random one. The dilute guest had no moment over 0.1 μB, so no cell has spin.", "tests": "On 15 ordered grain boundaries in 11 conductors, 25 Å of each crystal in the slab changed the resistance by at most 0.5%. Relaxing a region about 10 Å thicker around each of those boundaries changed its resistance by at most 2%. As a second code, SIESTA with TBtrans repeated 200 of our smaller ordered boundaries in PBEsol, on the same structures and by the same formula. Of those, 95 had a guest, and 183 were drawn at random. It gave no result on 2 more. Our DFT code's whole resistance differed from SIESTA's by a median 1.3%, and by at most 20%. In seven null tests, in which the guest was the host's own atom in a shaken supercell, the resistance came within 1.5% of the clean boundary's, and our margin for a real change is twice that. Without the refined run, what the guests add in the main method moved by a median 0.2% of the clean boundary's resistance, and by at most 3%, in 51 cells of 19 cases. A null test at copper's coherent twin was then 3.6% off, so without that run the margin is 7% at a boundary that reflects under a tenth.", "lab_check": "We found no usable measurement of what a known amount of an impurity adds to a boundary's resistance. On elemental metals' clean boundaries this method missed its lab check, as in earlier studies, since real polycrystals resisted up to several times as much.", "doubts": ["Some of these results are doubtful; see the notes after them."], "the_dilute_site": {"about": "A negative energy favours the boundary over the guest's lowest such site in the bulk. In 20 tests, twice the area moved such an energy by about 0.04 eV on average (3 to 6% of the mean size), and by 0.2 eV at most. The lab check above isn't of these energies.", "sort": "in place of Al", "distance_from_the_boundary's_plane_A": 0.0, "segregation_energy_eV": {"r²SCAN": -0.83, "PBEsol": -1.08, "RPBE": -1.02}}, "by_coverage": [{"guests_per_nm2": 1.1, "guests'_spacing_along_their_rows_and_between_those_A": [9.6, 9.5], "doubts": ["Some of these results are doubtful; see the notes after them."], "results": {"r²SCAN": {"specific_resistance_fOhm_m2": 0.631, "conductance_per_fOhm_m2": 0.5843, "perfect_crystal's_ballistic_conductance_per_fOhm_m2": 0.926, "percent_of_channels_reflected": 36.9, "program's_estimate_of_the_k_sum's_error_in_the_conductance_percent": 0.7}, "PBEsol": {"specific_resistance_fOhm_m2": 0.581, "conductance_per_fOhm_m2": 0.6148, "perfect_crystal's_ballistic_conductance_per_fOhm_m2": 0.957, "percent_of_channels_reflected": 35.7, "program's_estimate_of_the_k_sum's_error_in_the_conductance_percent": 0.7}, "LAK": {"specific_resistance_fOhm_m2": 0.656, "conductance_per_fOhm_m2": 0.5697, "perfect_crystal's_ballistic_conductance_per_fOhm_m2": 0.909, "percent_of_channels_reflected": 37.4, "program's_estimate_of_the_k_sum's_error_in_the_conductance_percent": 0.7}}, "clean_boundary's_specific_resistance_fOhm_m2": {"r²SCAN": 0.502, "PBEsol": 0.447, "LAK": 0.524}, "added_resistance_fOhm_m2": {"r²SCAN": 0.129, "PBEsol": 0.134, "LAK": 0.132}, "added_as_percent_of_the_clean": {"r²SCAN": 26, "PBEsol": 30, "LAK": 25}, "agreement": "All 3 methods with a value have it raise the resistance, by 25% to 30%.", "in_r²SCAN": {"guest's_neighbours_within_1.25_times_its_shortest_bonds_A": {"Al": [2.3, 2.34, 2.34, 2.41, 2.41], "Cu": [2.55, 2.55, 2.55, 2.55]}, "widening_over_the_clean_boundary_A": -0.1, "grains'_slide_from_the_start_A": 0.0, "largest_change_in_a_distance_under_3.5_A_from_the_start_A": 0.03, "guest's_Bader_charge_e": -2.66}, "notes_on_the_results": {"doubts": ["In r²SCAN and PBEsol and LAK this cell or the clean one lacks the second, refined self-consistent run, so their difference is less sure."]}}, {"guests_per_nm2": 2.2, "guests'_spacing_along_their_rows_and_between_those_A": [4.8, 9.5], "doubts": ["Some of these results are doubtful; see the notes after them."], "results": {"r²SCAN": {"specific_resistance_fOhm_m2": 0.725, "conductance_per_fOhm_m2": 0.5533, "perfect_crystal's_ballistic_conductance_per_fOhm_m2": 0.924, "percent_of_channels_reflected": 40.1, "program's_estimate_of_the_k_sum's_error_in_the_conductance_percent": 0.7}, "PBEsol": {"specific_resistance_fOhm_m2": 0.677, "conductance_per_fOhm_m2": 0.5801, "perfect_crystal's_ballistic_conductance_per_fOhm_m2": 0.955, "percent_of_channels_reflected": 39.3, "program's_estimate_of_the_k_sum's_error_in_the_conductance_percent": 0.7}, "LAK": {"specific_resistance_fOhm_m2": 0.756, "conductance_per_fOhm_m2": 0.5384, "perfect_crystal's_ballistic_conductance_per_fOhm_m2": 0.908, "percent_of_channels_reflected": 40.7, "program's_estimate_of_the_k_sum's_error_in_the_conductance_percent": 0.8}}, "clean_boundary's_specific_resistance_fOhm_m2": {"r²SCAN": 0.502, "PBEsol": 0.447, "LAK": 0.524}, "added_resistance_fOhm_m2": {"r²SCAN": 0.223, "PBEsol": 0.23, "LAK": 0.232}, "added_as_percent_of_the_clean": {"r²SCAN": 44, "PBEsol": 51, "LAK": 44}, "agreement": "All 3 methods with a value have it raise the resistance, by 44% to 51%.", "in_r²SCAN": {"guest's_neighbours_within_1.25_times_its_shortest_bonds_A": {"Al": [2.27, 2.38, 2.38, 2.4, 2.4], "Cu": [2.56, 2.56, 2.56, 2.56]}, "widening_over_the_clean_boundary_A": -0.24, "grains'_slide_from_the_start_A": 0.0, "largest_change_in_a_distance_under_3.5_A_from_the_start_A": 0.23, "guest's_Bader_charge_e": "left out, as the program doubted its basins"}, "notes_on_the_results": {"doubts": ["In r²SCAN and PBEsol and LAK this cell or the clean one lacks the second, refined self-consistent run, so their difference is less sure."]}}], "the_boundary": {"about": "In r²SCAN, for the clean boundary in the periodic bicrystal. A bond joins unlike atoms within 3.2 Å. An atom is disturbed if its neighbours lie, as a root mean square, over a tenth of the shortest bond from their places in either grain.", "lattice_constants_A": [6.001, 6.001, 4.8], "energy_J_m2": 0.273, "excess_volume_A3_per_A2": 0.07, "repeat's_area_A2": 45.5, "the_boundary's_plane_is": "a mirror", "disturbed_atoms_per_nm2": 22.0, "net_bonds_missing_per_nm2": 0.0, "shortest_distances_A": {"bicrystal": {"Al–Al": 2.64, "Al–Cu": 2.38, "Cu–Cu": 2.35}, "bulk": {"Al–Al": 2.7, "Al–Cu": 2.56, "Cu–Cu": 2.4}}}, "structure_at_2.2_guests_per_nm2": {"guest's_place_among_the_atoms_between_counted_from_0": 35, "repeat_in_the_plane_A": [[4.7997, 0.0, 0.0], [2.3999, 9.4891, 0.0]], "lower_crystal": {"fills_the_heights_below_A": 2.866, "vectors_A": [[4.7997, 0.0, 0.0], [-2.3999, 9.4891, 0.0], [-2.3999, 3.7956, 1.8978]], "atoms_A": [["Cu", 1.197, 2.855, 5.713], ["Cu", 3.597, 2.855, 5.713], ["Al", -0.003, -0.596, 7.871], ["Al", 2.397, 4.408, 7.351], ["Al", -0.003, 2.595, 7.955], ["Al", 2.397, 1.217, 7.266]]}, "atoms_between_A": [["Al", 4.797, 3.115, 3.463], ["Al", 4.797, 6.31, 3.547], ["Cu", 5.998, 8.546, 3.812], ["Cu", 3.596, 8.546, 3.812], ["Al", 2.397, 1.293, 4.07], ["Al", 2.397, 4.501, 4.158], ["Al", 2.397, 6.911, 5.374], ["Al", 4.797, 0.616, 5.442], ["Cu", 1.198, 2.854, 5.697], ["Cu", 3.596, 2.854, 5.697], ["Al", 4.797, 5.099, 5.971], ["Al", 4.797, 8.287, 6.06], ["Al", 2.397, 1.215, 7.248], ["Al", 2.397, 4.426, 7.299], ["Cu", 3.597, 6.649, 7.616], ["Cu", 5.997, 6.649, 7.616], ["Al", 2.397, 8.894, 7.839], ["Al", 4.797, 2.581, 7.929], ["Al", 4.797, 4.999, 9.158], ["Al", 4.797, 8.208, 9.211], ["Cu", 3.596, 0.953, 9.494], ["Cu", 1.199, 0.953, 9.494], ["Al", 2.397, 3.225, 9.677], ["Al", 2.397, 6.3, 9.854], ["Al", 2.397, 8.728, 10.967], ["Al", 4.797, 2.572, 10.978], ["Cu", 3.59, 4.707, 11.414], ["Cu", 1.204, 4.707, 11.414], ["Al", 4.797, 6.882, 11.628], ["Al", 2.397, 0.524, 11.681], ["Al", 2.397, 3.228, 13.224], ["Al", 2.397, 6.117, 13.224], ["Al", 4.797, 1.085, 13.224], ["Cu", 6.004, 8.394, 13.224], ["Cu", 3.59, 8.394, 13.224], ["Co", 4.797, 3.354, 13.224], ["Al", 2.397, 0.524, 14.766], ["Al", 4.797, 6.882, 14.819], ["Cu", 1.204, 4.707, 15.033], ["Cu", 3.59, 4.707, 15.033], ["Al", 4.797, 2.572, 15.469], ["Al", 2.397, 8.728, 15.48], ["Al", 2.397, 6.3, 16.593], ["Al", 2.397, 3.225, 16.771], ["Cu", 1.199, 0.953, 16.953], ["Cu", 3.596, 0.953, 16.954], ["Al", 4.797, 8.208, 17.236], ["Al", 4.797, 4.999, 17.289], ["Al", 4.797, 2.581, 18.518], ["Al", 2.397, 8.894, 18.608], ["Cu", 5.997, 6.649, 18.831], ["Cu", 3.597, 6.649, 18.831], ["Al", 2.397, 4.426, 19.148], ["Al", 2.397, 1.214, 19.2], ["Al", 4.797, 8.287, 20.388], ["Al", 4.797, 5.099, 20.476], ["Cu", 3.596, 2.853, 20.75], ["Cu", 1.198, 2.853, 20.75], ["Al", 4.797, 0.616, 21.005], ["Al", 2.397, 6.911, 21.073], ["Al", 2.397, 4.501, 22.289], ["Al", 2.397, 1.293, 22.378], ["Cu", 3.596, 8.546, 22.635], ["Cu", 5.998, 8.546, 22.635], ["Al", 4.797, 6.309, 22.901], ["Al", 4.797, 3.115, 22.984]], "upper_crystal": {"fills_the_heights_above_A": 23.581, "vectors_A": [[-4.7997, 0.0, 0.0], [2.3999, -9.4891, 0.0], [2.3999, -3.7956, 1.8978]], "atoms_A": [["Cu", 1.197, 0.957, 16.938], ["Cu", -1.203, 0.957, 16.938], ["Al", 2.397, 4.408, 19.096], ["Al", -0.003, -0.596, 18.576], ["Al", 2.397, 1.217, 19.181], ["Al", -0.003, 2.595, 18.492]]}}, "notes_on_the_results": {"doubts": ["Its disturbed atoms lie in separate layers, or spread over more than 9 Å, so it may include a fault beside the named boundary, and its values are those of the whole."]}, "run_times": ["r²SCAN relaxation between two leads, in our DFT code (114 atoms): 16 s on one H200.", "r²SCAN relaxation of a bicrystal and its third vector, in our DFT code, 4 runs (84 to 168 atoms): 37 to 168 s each on 32 vCPUs (AMD EPYC 9755, Intel Xeon).", "r²SCAN relaxation between two leads, in our DFT code, 2 runs (114 to 228 atoms): 122 to 361 s each on 32 vCPUs (AMD EPYC 9755).", "r²SCAN transmission in our DFT code (324 atoms): 392 s on one H100.", "PBEsol transmission in our DFT code, 2 runs (162 to 324 atoms): 83 to 295 s each on one H100.", "LAK transmission in our DFT code, 2 runs (162 to 324 atoms): 117 to 489 s each on one H100.", "r²SCAN transmission in our DFT code, 2 runs (162 atoms): 2,709 to 4,437 s each on 32 vCPUs (Intel Xeon, Intel Xeon Platinum 8488C).", "PBEsol transmission in our DFT code (162 atoms): 2,174 s on 32 vCPUs (AMD EPYC).", "LAK transmission in our DFT code (162 atoms): 3,328 s on 32 vCPUs (AMD EPYC 9755)."]}